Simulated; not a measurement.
{"film": "amorphous In–Ga–Zn oxide (In:Ga:Zn = 1:3:2)", "defect": "one added H", "method": "Plane-wave PAW DFT in VASP 6.6.1, with the potentials In_d, Ga_d_GW, Zn, O and H, at 450 eV, in a periodic amorphous cell of about 72 metal atoms, made self-consistent at the one k-point (¼, ¼, ¼). Each run begins with a rough one in PBEsol, which in a charged cell gives a BRMIX warning, as it starts from neutral atoms. Every run is a single point at a structure that r²SCAN relaxed in our DFT code, in a cell that a learned potential had quenched. A defect's structure is a minimum from a search about one site. It needn't be the lowest there, nor its charge the stable one. The cell has one defect for about 100 O, and a uniform background cancels any charge. Its O are matched to the perfect film's by the least movement, which also names any vacant site, and a distance from the defect is from the nearest of that site and its H. The O K edge is the absorption of X-rays by one O's 1s electron, in the dipole approximation, as the mean of three polarisations. The cell is made self-consistent, without spin, with a whole 1s electron or half of one taken from that O and from the cell, in the meta-GGA r²SCAN or LAK. With that density held, the empty levels are found at four special k-points. A line's energy is its level, plus the cost in total energy of the whole hole in the same functional, plus one constant for each method, which puts crystalline ZnO's highest peak at 537.6 eV, the median of seven published spectra, which span 1.1 eV. Lines are Gaussians, 1 eV wide at half height, and there are no vibrations or excitations of a second electron. Everything is for 528 to 548 eV. The edge is where the cross-section first reaches 0.25 Mb, the mean energy is weighted by it, and a peak is a maximum that stands out by 3% of the highest. An initial-state shift is the depth of r²SCAN's 1s level with no hole, less the mean in the perfect cell. For that, the levels of the half of the atoms that lie furthest from the defect are aligned with the perfect cell's. The O is the hydroxyl's, or at a vacancy the one within 4 Å whose level the vacancy changes most, up or down. It's compared with the O at the same site of the perfect film. A film's spectrum would be the mean over all its O. The initial-state shifts aren't corrected for the charged defect's periodic images or background. In, Ga and Zn count as bonded to O within 2.65, 2.35 and 2.5 Å, and to H within 2.45, 2.2 and 2.25, and H to O within 1.3.", "film's_making": "The film is modelled by 8 cubic, periodic and stoichiometric cells of 168 atoms, with no surface and no hydrogen of their own. A learned potential cooled each from a melt, at 10 K/ps from 1,900 to 700 K, at no pressure. r²SCAN relaxed the cells to zero pressure, though a cube keeps a shear stress of about 1 GPa, and aged them: it put a vacancy (neutral, and +2) or a proton at each O, or a hydride beside each metal atom, relaxed, undid that and relaxed again, and kept any form that was over 0.04 eV lower with no O–O or metal–metal bond. A wider search can still find lower ones. A sputtered or ALD film isn't made so, and its structure may differ.", "known_errors": "At three sites in r²SCAN with a whole hole, a 3×3×3 mesh in place of the four k-points changed the cross-section by 1% on average, and moved the edge and peaks by at most 0.1 eV, though a faint peak can come or go. No larger cell was tried, and no second code has repeated a spectrum.", "lab_check": "Six measured peaks of crystalline β-Ga₂O₃, In₂O₃ and Mg(OH)₂ were compared with our nearest ones. On the scale that we had fixed beforehand, from the highest peaks of ZnO and MgO, r²SCAN's with a whole hole were 1.0 eV off on average, or 30% of the peaks' spacing, which misses our bar of 15%. That matched different peaks of MgO, so after seeing the spectra we set the scale here on ZnO alone. On it the miss is 0.5 eV (15%) with a whole hole in either functional, which is no fresh test. Half a hole does as well on the oxides, but gives no separate first peak in the hydroxide. The heights weren't checked, and we found no measured spectrum of a film like these or of a defect.", "series": "O K edges: added H atoms in amorphous In–Ga–Zn oxide (In:Ga:Zn = 1:3:2)", "cell": {"name": "cell 7, site 155", "atoms_with_no_defect": "In12 Ga36 Zn24 O96", "side_Å": 12.93, "film's_density_g/cm³": 5.48}, "charge": "+1", "hydrogen_is": "a hydroxyl", "atoms_within_4_Å_of_the_defect_or_described_below,_by_their_numbers_in_this_cell,_xyz_in_Å": "H 168: 0.00 0.00 0.00; O 94: -0.64 0.70 0.21; O 117: 1.47 -1.11 0.16; Zn 68: 0.09 -1.59 1.45; Zn 56: 2.32 0.56 -0.50; In 1: -0.74 1.74 -1.74; Zn 71: -0.37 1.72 1.95; O 162: 1.35 1.60 -1.88; O 84: -1.46 -0.05 -2.47; Ga 31: -2.66 0.19 1.11; O 155: -1.83 -1.29 1.83; O 131: 0.64 0.35 2.95; O 103: 2.53 1.60 1.24; O 127: -2.35 1.94 1.71; O 75: -1.14 3.32 -0.46; Ga 46: 2.31 -2.69 -0.25; O 147: -3.58 0.20 -0.45; O 152: -0.64 -3.58 1.32; Ga 24: -0.76 -1.32 -3.60; Ga 26: 2.43 0.91 2.99; O 119: 0.59 -2.25 3.24", "O": "atom 94", "is": "a hydroxyl's O", "neighbours_(and_how_many_O_each_metal_has)": "Zn at 2.03 Å (4 O), In at 2.22 Å (5 O), Ga at 2.27 Å (5 O); H at 0.975 Å", "from_the_defect_Å": 0.98, "in_the_perfect_film": "Zn at 1.98 Å (4 O), Zn at 2.02 Å (5 O), Ga at 2.03 Å (5 O), In at 2.07 Å (4 O)", "moved_from_there_Å": 0.55, "initial-state_shift_in_r²SCAN_eV": 0.62, "of_which_the_change_from_the_perfect_film_eV": 0.65, "absorption_in_the_perfect_film": {"cross-section_in_Mb_at_every_0.5_eV_from_528_eV": {"r²SCAN, whole hole": "0.00 0.00 0.00 0.00 0.00 0.01 0.04 0.11 0.23 0.37 0.58 0.81 0.91 0.92 0.96 0.94 0.87 0.76 0.61 0.60 0.69 0.70 0.67 0.66 0.69 0.64 0.53 0.46 0.45 0.50 0.58 0.62 0.58 0.48 0.39 0.33 0.30 0.31 0.31 0.33 0.32", "r²SCAN, half a hole": "0.00 0.00 0.00 0.00 0.00 0.02 0.06 0.15 0.26 0.38 0.54 0.70 0.81 0.95 1.04 1.00 0.97 0.88 0.76 0.72 0.77 0.81 0.82 0.87 0.87 0.78 0.66 0.59 0.58 0.62 0.70 0.76 0.71 0.62 0.51 0.42 0.38 0.37 0.38 0.38 0.36", "LAK, whole hole": "0.00 0.00 0.00 0.00 0.00 0.01 0.05 0.13 0.26 0.44 0.66 0.81 0.81 0.85 0.94 0.91 0.82 0.69 0.56 0.59 0.67 0.69 0.65 0.63 0.65 0.61 0.52 0.45 0.44 0.48 0.56 0.61 0.57 0.47 0.38 0.32 0.30 0.30 0.31 0.32 0.32"}, "peaks_in_eV_(and_Mb)": {"r²SCAN, whole hole": "535.1 (0.97), 538.3 (0.71), 540.0 (0.69), 543.5 (0.62)", "r²SCAN, half a hole": "535.0 (1.04), 539.7 (0.89), 543.5 (0.76)", "LAK, whole hole": "535.1 (0.95), 538.4 (0.69), 543.5 (0.61)"}, "edge_eV": {"r²SCAN, whole hole": 532.09, "r²SCAN, half a hole": 531.98, "LAK, whole hole": 531.98}, "mean_energy_eV": {"r²SCAN, whole hole": 538.85, "r²SCAN, half a hole": 539.17, "LAK, whole hole": 538.8}}, "absorption_with_the_defect": {"cross-section_in_Mb_at_every_0.5_eV_from_528_eV": {"r²SCAN, whole hole": "0.00 0.00 0.00 0.00 0.00 0.00 0.00 0.00 0.01 0.05 0.13 0.31 0.62 0.94 1.06 0.88 0.79 0.79 0.83 0.93 1.02 1.11 1.12 1.06 0.95 0.73 0.61 0.55 0.48 0.44 0.43 0.44 0.45 0.44 0.43 0.39 0.34 0.36 0.39 0.40 0.39", "r²SCAN, half a hole": "0.00 0.00 0.00 0.00 0.00 0.00 0.00 0.00 0.02 0.06 0.13 0.26 0.46 0.73 0.82 0.74 0.71 0.66 0.67 0.72 0.80 1.01 1.27 1.46 1.40 1.19 0.98 0.79 0.67 0.59 0.58 0.57 0.54 0.56 0.54 0.46 0.45 0.50 0.51 0.48 0.43", "LAK, whole hole": "0.00 0.00 0.00 0.00 0.00 0.00 0.00 0.00 0.01 0.05 0.14 0.33 0.64 0.91 0.98 0.84 0.79 0.82 0.83 0.92 0.99 1.04 1.05 1.01 0.94 0.74 0.62 0.56 0.49 0.44 0.43 0.42 0.44 0.44 0.43 0.39 0.34 0.36 0.39 0.39 0.37"}, "peaks_in_eV_(and_Mb)": {"r²SCAN, whole hole": "534.9 (1.06), 538.7 (1.13)", "r²SCAN, half a hole": "534.9 (0.82), 539.6 (1.47), 546.8 (0.51)", "LAK, whole hole": "534.8 (0.99), 538.8 (1.06)"}, "edge_eV": {"r²SCAN, whole hole": 533.37, "r²SCAN, half a hole": 533.47, "LAK, whole hole": 533.33}, "mean_energy_eV": {"r²SCAN, whole hole": 539.44, "r²SCAN, half a hole": 540.13, "LAK, whole hole": 539.44}}, "change_from_the_perfect_film_eV": {"edge": {"r²SCAN, whole hole": 1.28, "r²SCAN, half a hole": 1.5, "LAK, whole hole": 1.35}, "mean energy": {"r²SCAN, whole hole": 0.59, "r²SCAN, half a hole": 0.96, "LAK, whole hole": 0.64}}, "run_times": ["r²SCAN ground state, with core levels and field gradients, in VASP, 2 runs (168 to 169 atoms): 722 to 778 s each on 16 vCPUs (AMD EPYC, Intel Xeon).", "r²SCAN single point with a core hole, and its absorption at that density, in VASP, 2 runs (168 to 169 atoms): 2,272 to 3,560 s each on 16 vCPUs (AMD EPYC, Intel Xeon).", "r²SCAN single point with half a core hole, and its absorption at that density, in VASP, 2 runs (168 to 169 atoms): 2,940 to 3,512 s each on 16 vCPUs (AMD EPYC, Intel Xeon).", "LAK single point with a core hole, and its absorption at that density, in VASP, 2 runs (168 to 169 atoms): 2,206 to 2,987 s each on 16 vCPUs (AMD EPYC, Intel Xeon).", "LAK ground state, with core levels and field gradients, in VASP, 2 runs (168 to 169 atoms): 734 to 910 s each on 16 vCPUs (AMD EPYC)."]}